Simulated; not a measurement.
{"formula": "Ca2CrTiO6", "space_group": "P2_1/c", "property": "band gap and magnetic moments under pressure", "method": {"name": "r²SCAN+U (U = 1 eV on Cr and 1.4 eV on Ti), from cells of slightly less and more volume with the shape and atoms relaxed, at 0 K", "program": "dft", "known_error": "In our tests of r²SCAN on nine mostly stiff crystals without moments, the gap's dE/d ln V was on average 1.0 eV from the measured one and its dE/dP 7 meV per GPa, though a soft crystal's error per GPa can be many times that, and those tests say nothing of a magnet's slopes."}, "notes": ["The remaining notes are on the crystal's structure and ground state.", "r²SCAN+U can choose the wrong magnetic order, or give one to a crystal that really has none."], "caution": "Some of these results are doubtful; see the notes after them.", "structure": {"cell": {"a": 5.324, "b": 5.418, "c": 9.209, "beta": 125.38}, "sites": [["Ca", "4e", 0.2577, 0.0403, 0.7494], ["Cr", "2a", 0, 0, 0], ["Ti", "2d", 0.5, 0, 0.5], ["O", "4e", 0.1729, 0.0159, 0.2452], ["O", "4e", 0.2527, 0.7109, 0.0392], ["O", "4e", 0.3202, 0.2075, 0.0372]], "relaxed_in": "r²SCAN+U (U = 1 eV on Cr and 1.4 eV on Ti)", "starting_structure": "a calculated one from the Alexandria database"}, "values": {"gap_slope_with_pressure_meV_per_GPa": 0.6, "gap_slope_with_log_volume_eV": -0.12, "least_direct_gap_slope_with_log_volume_eV": 0.03, "log_moment_slope_with_log_volume": 0.45, "hydrostatic_bulk_modulus_GPa": 193}, "ground_state": {"method": "r²SCAN+U", "program": "dft", "energy_above_hull_meV_per_atom": 23, "band_gap_eV": 0.66, "magnetic_order": "ferromagnetic"}, "notes_on_the_results": {"notes": ["With 2% less and more volume (steps of 0.02 in ln V), and the shape and atoms relaxed, in the same magnetic order, the pressure changes by +4.04 and −3.70 GPa, which is a bulk modulus of 193 GPa. Each 1% of volume changes a by 0.32%, b by 0.35% and c by 0.32%, and the angles too.", "The r²SCAN+U gap changes by +2 meV when squeezed and by −3 meV when stretched, so dE/d ln V is −0.12 eV and dE/dP is 0.6 meV per GPa.", "The least direct gap changes by −1 meV when squeezed and by 0 meV when stretched, so its dE/d ln V is 0.03 eV and its dE/dP is −0.1 meV per GPa.", "The integral of the spin density's size, which is 0.24 μB per atom, changes by −0.87% when squeezed and by +0.95% when stretched, so d ln m/d ln V is 0.45. The net moment doesn't change.", "A slope of under 1 eV in the volume is within the method's error, so even its sign is unsure.", "The remaining notes are on the crystal's structure and ground state.", "In our tests on oxides of tetravalent or pentavalent Cr, so narrow a gap in r²SCAN with a U was typically a quarter of HSE06's. So it may be several times too narrow, though the only one that we could set against measurement was too wide."]}, "run_times": {"this_property": ["r²SCAN+U relaxation in a fixed cell, 7 runs (20 atoms, 200 k-points, spin-polarised): from 27 s (1 step) to 72 s (6 steps) on 16 vCPUs (AMD EPYC), summing to 5.7 min.", "r²SCAN+U single point with band energies, 3 runs (20 atoms, 200 k-points, bands at 55 k-points, spin-polarised): 29 to 43 s each on 16 vCPUs (AMD EPYC), summing to 1.8 min.", "Together these used 2.0 vCPU-hours."]}}